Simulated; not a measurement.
{"material": "amorphous SiO₂/largely crystalline HfO₂ with an oxide layer of 50% Ac and 50% Sn", "family": "dipole layers between amorphous silica and largely crystalline hafnia", "design": {"dopant": "Ac", "codopant": "Sn", "share": 50}, "added_cations_1e14_per_cm2": {"Ac": 3.63, "Sn": 3.63}, "method": "Learned potentials made this structure. NEP89 quenched the two films, and PET-MAD relaxed them, and then, with every mass set to 25 u, melted the middle of the stack at 5000 K, held it at 3200 K for 4.5 ps, cooled it to 1400 K in 9 ps and then to 100 K, and relaxed it. r²SCAN at 500 eV (PAW, Γ point, dipole correction) then relaxed it for up to 12 steps, towards 0.12 eV/Å. Atoms tagged 0 stayed where the potentials put them, and those tagged 2 moved as one body. The undoped stacks' and crystalline oxides' values were calculated beforehand in the DFT code, with the same PAW files. A threshold shift is the vacuum step of a blank, which is the same stack with a layer of HfO₂, less this stack's.", "check_against_measurements": "This method missed its check: for six elements, differences between mean shifts were 0.32 V off, where 0.25 was allowed and predicting no change gives 0.44. That supports a large change's direction, and not its size. The other quantities are unchecked. No measured shift was compared for Ac. No measured shift was compared for Sn.", "limits": "There is no silicon channel, gate metal or fixed charge, and the layer was put at the interface by hand. The potentials have no explicit long-range electrostatics. PET-MAD's energies favour large dipoles more than r²SCAN's do, so it probably exaggerates differences between layers. The slab's free faces can set its gap. The melt's height is fixed by an assumed volume for each oxide, which the added thickness mostly repeats.", "note": "This is one small glass. Its step scatters from glass to glass by 0.6 to 1.2 V, depending on the layer, so only the mean of many is a prediction. A state's shares are as the DFT code divides it among the atoms, and another division would give other shares.", "zero_of_the_shifts": "The blank only adds HfO₂ to HfO₂, which should shift nothing, yet its vacuum step lies 0.26 ± 0.05 V from that of the stack with no layer, for an unknown cause. So the zero of these shifts is unsure by about that much, and those from the blank were mostly more negative than the measured ones.", "threshold_shift_of_all_cells_V": {"mean": -0.503, "standard_error": 0.077, "cells": 111, "mean_from_the_stack_with_no_layer": -0.244}, "left_out_of_the_mean_because": "the gap was under 0.2 eV", "r2SCAN": {"vacuum_step_hafnia_less_silica_eV": -1.518, "slab_gap_eV": 0.011, "highest_filled_state_shares": {"O": 0.86, "Si": 0.03, "Hf": 0.01, "Sn": 0.1, "Ac": 0.01}, "lowest_empty_state_shares": {"O": 0.95, "Si": 0.0, "Hf": 0.03, "Sn": 0.01, "Ac": 0.0}, "threshold_shift_V": 0.095, "largest_force_left_eV_per_angstrom": 0.309, "dopants": {"Ac": {"effective_coordination_number": 5.78, "oxygen_bond_angstrom": 2.589, "share_of_its_oxygens_on_Si": 0.54, "share_of_its_oxygens_on_Hf": 0.42}, "Sn": {"effective_coordination_number": 3.85, "oxygen_bond_angstrom": 2.024, "share_of_its_oxygens_on_Si": 0.69, "share_of_its_oxygens_on_Hf": 0.23}}, "Si_O_Si_bridges": 40, "oxygens_on_one_Si": 16, "O_O_bonds": 0}, "structure_from_the_learned_potentials": {"cell_angstrom": [10.5, 10.5, 30.0], "elements": "O O Si O O O O O O Si Si O Si Si Si O O O Si O O O Si O O O Si Si O O Si O O O Si O Si O O Si O O O O O Si O Si O Si Si O O Si Si Si O O O O O Si O O O O Si Si O O O O Hf Hf O Hf O O Hf O Hf O O Hf Hf O Hf O Hf O O O O O O Hf O O O O O Hf O Hf O O Hf Hf O O Hf O O O O O O O O O Hf O O O O Hf O O Hf Hf Hf O O Hf O Hf Hf O O O O O Hf O O Sn O O O O Sn O O O O O Ac Ac Ac O O O O Sn Ac Sn", "tags": "1000010001111101010001000001111010010001110111011001110010010001001010101112121211112221212222111111221111212121222121221211221211112222222211221111111111111111111111", "positions_angstrom": [[5.352, 4.548, 10.314], [2.27, 1.735, 8.546], [4.449, 5.534, 6.348], [8.019, 7.15, 5.356], [8.524, 3.012, 6.58], [10.313, 5.422, 10.55], [5.318, 6.712, 5.608], [0.569, 9.319, 8.796], [6.514, 10.289, 7.846], [2.986, 0.81, 9.653], [1.212, 0.03, 12.056], [5.878, 8.582, 9.94], [7.402, 1.503, 15.072], [1.021, 1.02, 14.817], [6.81, 8.898, 8.664], [3.786, 4.111, 14.727], [5.598, 1.404, 5.983], [8.329, 9.048, 9.28], [6.651, 0.181, 6.248], [6.735, 7.722, 7.554], [9.37, 0.597, 7.999], [0.24, 10.078, 14.826], [8.494, 4.187, 7.693], [1.124, 5.967, 8.471], [9.398, 8.479, 7.047], [2.342, 7.92, 7.325], [1.857, 1.486, 6.958], [9.452, 4.076, 10.38], [4.632, 1.135, 13.135], [2.119, 9.215, 12.33], [6.492, 5.058, 11.388], [7.057, 4.287, 8.393], [2.047, 6.771, 13.098], [2.818, 5.676, 6.254], [5.484, 4.293, 8.738], [1.139, 6.595, 15.495], [4.62, 2.615, 6.481], [8.17, 0.663, 5.811], [8.886, 5.684, 7.277], [5.615, 8.077, 11.463], [10.162, 10.174, 11.982], [4.089, 7.591, 11.636], [1.88, 10.378, 6.726], [1.792, 0.805, 10.785], [9.917, 3.013, 11.532], [1.356, 5.712, 10.063], [4.791, 5.529, 7.944], [2.511, 7.723, 11.868], [8.291, 1.789, 13.721], [1.972, 9.331, 7.96], [1.638, 6.504, 7.005], [7.934, 4.522, 10.9], [4.24, 9.342, 14.568], [0.754, 6.319, 13.953], [9.27, 1.555, 6.676], [6.573, 7.714, 5.934], [1.727, 7.231, 10.566], [0.367, 1.914, 6.399], [4.869, 4.063, 5.748], [8.29, 1.45, 16.406], [4.868, 2.918, 8.082], [9.285, 6.987, 6.394], [3.149, 9.836, 8.952], [6.501, 6.67, 11.666], [9.59, 3.572, 8.721], [6.321, 9.27, 5.461], [5.24, 10.275, 13.714], [9.541, 9.507, 8.303], [4.217, 1.497, 10.347], [3.066, 2.214, 6.161], [2.333, 4.588, 10.621], [0.346, 6.641, 6.003], [8.33, 10.322, 19.971], [8.638, 2.781, 20.836], [3.453, 6.092, 17.068], [3.137, 0.703, 23.107], [8.744, 6.674, 18.736], [8.387, 9.795, 22.628], [9.738, 8.303, 17.885], [6.636, 7.39, 24.642], [8.404, 7.223, 20.602], [9.763, 8.776, 20.105], [5.839, 4.245, 12.643], [7.844, 2.997, 17.639], [10.136, 5.951, 23.118], [3.133, 4.577, 24.592], [8.39, 3.286, 24.215], [2.812, 5.614, 20.976], [4.888, 8.538, 24.212], [4.192, 3.721, 19.905], [1.388, 7.067, 22.826], [4.885, 1.822, 22.821], [4.887, 7.069, 22.824], [3.135, 9.827, 24.575], [6.808, 6.025, 21.012], [5.063, 8.745, 19.439], [6.755, 0.729, 20.975], [0.95, 9.403, 17.821], [0.59, 4.694, 13.817], [9.98, 6.03, 21.012], [10.135, 7.389, 24.641], [3.137, 5.95, 23.118], [1.787, 4.374, 18.824], [2.168, 3.643, 20.733], [6.599, 3.191, 21.055], [8.54, 1.74, 19.109], [6.636, 5.953, 23.115], [5.366, 6.526, 17.119], [10.141, 2.136, 24.635], [4.445, 0.093, 19.384], [8.387, 8.541, 24.213], [8.221, 4.233, 19.448], [8.392, 4.545, 22.635], [1.391, 1.821, 22.816], [1.382, 9.792, 22.628], [6.953, 8.682, 20.175], [6.639, 9.833, 24.584], [3.072, 8.231, 19.734], [4.892, 9.794, 22.629], [10.142, 4.579, 24.592], [2.767, 6.315, 19.119], [3.137, 2.133, 24.642], [6.079, 2.567, 18.596], [0.085, 3.476, 20.453], [4.882, 4.543, 22.636], [4.886, 3.286, 24.216], [9.89, 0.854, 21.013], [6.637, 4.58, 24.586], [5.112, 1.85, 20.233], [6.059, 4.636, 19.695], [10.161, 5.067, 19.056], [2.973, 1.688, 20.908], [8.385, 7.07, 22.824], [10.139, 0.702, 23.108], [6.637, 2.139, 24.638], [1.387, 8.536, 24.213], [6.637, 0.704, 23.11], [3.139, 7.387, 24.644], [10.136, 9.831, 24.583], [8.388, 1.821, 22.822], [8.197, 4.605, 14.161], [5.166, 8.47, 17.483], [1.39, 3.285, 24.214], [1.387, 4.541, 22.633], [4.968, 6.465, 19.157], [8.35, 6.423, 14.862], [6.486, 4.933, 17.622], [9.812, 7.03, 13.566], [9.714, 4.126, 17.306], [5.934, 9.241, 12.543], [9.075, 9.539, 13.569], [2.182, 0.954, 15.904], [6.295, 6.203, 15.156], [0.222, 2.438, 14.963], [6.517, 0.205, 14.707], [6.538, 2.851, 15.575], [3.446, 2.892, 12.034], [1.543, 10.112, 19.989], [2.51, 8.974, 15.994], [1.554, 1.146, 13.236], [8.755, 7.698, 16.185], [8.445, 9.723, 18.107], [0.856, 6.735, 18.5], [9.612, 3.285, 13.484], [1.786, 4.227, 16.193], [5.72, 4.32, 14.596]]}, "structure_after_r2SCAN": {"cell_angstrom": [10.5, 10.5, 30.0], "elements": "O O Si O O O O O O Si Si O Si Si Si O O O Si O O O Si O O O Si Si O O Si O O O Si O Si O O Si O O O O O Si O Si O Si Si O O Si Si Si O O O O O Si O O O O Si Si O O O O Hf Hf O Hf O O Hf O Hf O O Hf Hf O Hf O Hf O O O O O O Hf O O O O O Hf O Hf O O Hf Hf O O Hf O O O O O O O O O Hf O O O O Hf O O Hf Hf Hf O O Hf O Hf Hf O O O O O Hf O O Sn O O O O Sn O O O O O Ac Ac Ac O O O O Sn Ac Sn", "tags": "1000010001111101010001000001111010010001110111011001110010010001001010101112121211112221212222111111221111212121222121221211221211112222222211221111111111111111111111", "positions_angstrom": [[5.407, 4.51, 10.328], [2.27, 1.735, 8.546], [4.449, 5.534, 6.348], [8.019, 7.15, 5.356], [8.524, 3.012, 6.58], [10.473, 5.229, 10.616], [5.318, 6.712, 5.608], [0.569, 9.319, 8.796], [6.514, 10.289, 7.846], [3.053, 0.821, 9.62], [1.372, -0.027, 12.058], [5.866, 8.556, 9.924], [7.64, 1.083, 15.127], [1.17, 0.826, 14.848], [6.81, 8.898, 8.664], [4.164, 3.78, 14.722], [5.598, 1.404, 5.983], [8.328, 9.046, 9.283], [6.651, 0.181, 6.248], [6.735, 7.722, 7.554], [9.37, 0.597, 7.999], [0.443, 9.86, 14.767], [8.494, 4.187, 7.693], [1.124, 5.967, 8.471], [9.398, 8.479, 7.047], [2.342, 7.92, 7.325], [1.857, 1.486, 6.958], [9.512, 3.971, 10.362], [4.853, 0.989, 13.132], [2.225, 9.122, 12.33], [6.601, 4.997, 11.347], [7.057, 4.287, 8.393], [2.194, 6.689, 13.198], [2.818, 5.676, 6.254], [5.484, 4.293, 8.738], [1.345, 5.847, 15.434], [4.62, 2.615, 6.481], [8.17, 0.663, 5.811], [8.886, 5.684, 7.277], [5.686, 7.971, 11.424], [10.307, 10.178, 11.95], [4.172, 7.462, 11.646], [1.88, 10.378, 6.726], [1.962, 0.821, 10.839], [9.871, 2.765, 11.412], [1.448, 5.62, 10.031], [4.791, 5.529, 7.944], [2.598, 7.603, 11.894], [8.582, 1.274, 13.765], [1.972, 9.331, 7.96], [1.638, 6.504, 7.005], [8.037, 4.491, 10.869], [4.303, 9.179, 14.514], [1.016, 5.775, 13.86], [9.27, 1.555, 6.676], [6.573, 7.714, 5.934], [1.761, 7.118, 10.633], [0.367, 1.914, 6.399], [4.869, 4.063, 5.748], [8.5, 0.932, 16.46], [4.868, 2.918, 8.082], [9.285, 6.987, 6.394], [3.149, 9.836, 8.952], [6.601, 6.605, 11.594], [9.59, 3.572, 8.721], [6.321, 9.27, 5.461], [5.366, 10.07, 13.704], [9.541, 9.507, 8.303], [4.332, 1.477, 10.288], [3.066, 2.214, 6.161], [2.519, 4.54, 10.494], [0.346, 6.641, 6.003], [8.583, 9.726, 20.036], [8.915, 2.18, 20.958], [3.682, 5.554, 17.173], [3.394, 0.05, 23.196], [8.964, 6.089, 18.844], [8.644, 9.142, 22.717], [10.031, 7.702, 18.01], [6.892, 6.736, 24.731], [8.661, 6.64, 20.722], [10.023, 8.194, 20.2], [6.043, 4.167, 12.631], [8.127, 2.501, 17.703], [10.393, 5.297, 23.207], [3.39, 3.923, 24.681], [8.647, 2.633, 24.304], [3.074, 4.985, 21.047], [5.145, 7.884, 24.301], [4.447, 3.088, 19.968], [1.645, 6.414, 22.915], [5.142, 1.168, 22.91], [5.144, 6.416, 22.913], [3.391, 9.174, 24.664], [7.066, 5.418, 21.109], [5.341, 8.12, 19.54], [7.02, 0.164, 21.07], [1.248, 8.779, 17.808], [1.036, 4.196, 13.425], [10.23, 5.42, 21.098], [10.392, 6.736, 24.73], [3.394, 5.297, 23.207], [2.025, 3.798, 18.906], [2.401, 3.056, 20.804], [6.804, 2.582, 21.218], [8.719, 1.171, 19.194], [6.893, 5.3, 23.204], [5.611, 5.922, 17.227], [10.397, 1.483, 24.724], [4.756, -0.516, 19.515], [8.644, 7.887, 24.302], [8.45, 3.635, 19.592], [8.649, 3.892, 22.724], [1.648, 1.167, 22.905], [1.639, 9.139, 22.717], [7.214, 8.111, 20.306], [6.896, 9.179, 24.673], [3.354, 7.629, 19.844], [5.149, 9.14, 22.718], [10.398, 3.926, 24.682], [2.993, 5.754, 19.193], [3.394, 1.48, 24.731], [6.374, 1.979, 18.808], [0.326, 2.87, 20.533], [5.139, 3.89, 22.725], [5.143, 2.633, 24.306], [10.119, 0.276, 21.083], [6.894, 3.926, 24.675], [5.294, 1.217, 20.424], [6.309, 4.048, 19.802], [10.39, 4.494, 19.162], [3.216, 1.087, 21.003], [8.642, 6.416, 22.913], [10.396, 0.048, 23.198], [6.894, 1.486, 24.727], [1.644, 7.883, 24.302], [6.894, 0.05, 23.199], [3.396, 6.734, 24.733], [10.393, 9.177, 24.672], [8.645, 1.167, 22.911], [8.465, 4.113, 14.193], [5.581, 7.846, 17.611], [1.646, 2.632, 24.303], [1.644, 3.888, 22.722], [5.219, 5.841, 19.262], [8.709, 5.924, 14.952], [6.72, 4.291, 17.73], [10.037, 6.44, 13.549], [9.874, 3.575, 17.421], [6.051, 9.095, 12.525], [9.232, 9.492, 13.5], [2.314, 0.842, 15.939], [6.672, 5.746, 15.312], [0.297, 2.2, 15.016], [6.654, -0.124, 14.722], [6.828, 2.447, 15.605], [3.579, 2.945, 12.064], [1.817, 9.506, 20.07], [2.478, 8.479, 15.735], [1.685, 1.06, 13.269], [9.274, 7.194, 16.221], [8.729, 9.14, 18.189], [1.077, 6.148, 18.607], [9.878, 2.901, 13.373], [2.17, 3.639, 16.263], [6.099, 3.926, 14.561]]}, "run_times": ["melt and quench of 2 cells with the learned potential PET-MAD, 64 runs (166 atoms): 2,729 to 7,114 s each on 4 vCPUs (AMD EPYC, Intel Xeon).", "r²SCAN relaxation, 127 runs (166 atoms): 375 to 3,554 s each on 16 vCPUs (AMD EPYC, Intel Xeon).", "HSE06 single point, 3 runs (166 atoms): 745 to 1,917 s each on 16 vCPUs (AMD EPYC, Intel Xeon)."]}